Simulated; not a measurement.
{"formula": "Ca4GeP4", "space_group": "P4_2/nmc", "property": "band gap", "method": {"name": "HSE06, without phonons or spin–orbit coupling, but for the values that name the coupling", "program": "dft"}, "caution": "The crystal's structure or ground state is in some doubt; see the notes after the results.", "structure": {"origin_choice": 2, "cell": {"a": 8.295, "c": 6.191}, "sites": [["Ca", "8g", 0.25, 0.0184, 0.5696], ["Ge", "2a", 0.75, 0.25, 0.75], ["P", "8g", 0.25, 0.517, 0.0369]], "relaxed_in": "r²SCAN", "starting_structure": "a calculated one from the Alexandria database"}, "values": {"band_gap_eV": 0.8, "gap_type": "direct", "valence_top_at": "Γ", "conduction_bottom_at": "Γ", "least_direct_gap_eV": 0.8, "band_gap_with_spin_orbit_eV": 0.79}, "ground_state": {"method": "r²SCAN", "program": "dft", "energy_above_hull_meV_per_atom": 26, "band_gap_eV": 0.42, "magnetic_order": "none"}, "notes_on_the_results": {"notes": ["The gap with spin–orbit coupling is HSE06's, less the 0.01 eV that the coupling takes from the gap in r²SCAN on this structure.", "The remaining notes are on the crystal's structure and ground state.", "The crystal lies 26 meV per atom above another structure of this formula, one built by analogy with a form of Ca₄SiP₄, in space group P-43n."], "on_the_method": {"known_error": "In our tests on 27 semiconductors to which it gave under 1 eV, HSE06 missed the measured gap by 0.2 eV on average."}}, "run_times": {"this_property": ["HSE06 single point with band energies (18 atoms, 54 k-points, bands at 5 k-points): 50 s on 16 vCPUs (AMD EPYC).", "r²SCAN+SOC single point with band energies (18 atoms, 54 k-points, with a search for the band edges over many further k-points): 21 s on 16 vCPUs (AMD EPYC).", "Together these used 19 vCPU-minutes.", "Of these, the runs added for a study of the band edges with spin–orbit coupling (methods run: r²SCAN+SOC) used 5.6 vCPU-minutes.", "A calculation may also rest on runs that weren't added for it."]}}